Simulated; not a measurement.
{"formula": "C6H13Cl2NO", "space_group": "P-1", "property": "band gap under pressure", "method": {"name": "r²SCAN+rVV10, from cells of slightly less and more volume with the shape and atoms relaxed, at 0 K", "program": "dft", "known_error": "In our tests of r²SCAN on nine mostly stiff crystals without moments, the gap's dE/d ln V was on average 1.0 eV from the measured one and its dE/dP 7 meV per GPa, though a soft crystal's error per GPa can be many times that."}, "notes": ["Its molecules, chains or layers are only weakly bound to one another, so the modulus, and any slope per GPa, is rough.", "The remaining notes are on the crystal's structure and ground state.", "In a crystal of molecules, the gap in r²SCAN+rVV10 was typically 35 to 45% narrower than by G₀W₀ in our tests."], "caution": "Some of these results are doubtful; see the notes after them.", "values": {"gap_slope_with_pressure_meV_per_GPa": 41.7, "gap_slope_with_log_volume_eV": -0.53, "least_direct_gap_slope_with_log_volume_eV": -0.15, "hydrostatic_bulk_modulus_GPa": 12.8}, "structure": {"cell": {"a": 6.906, "b": 7.979, "c": 8.539, "alpha": 64.02, "beta": 84.91, "gamma": 85.1}, "sites": [["C", "2i", 0.1748, 0.2686, 0.4638], ["C", "2i", 0.1951, 0.4401, 0.1463], ["C", "2i", 0.2007, 0.0911, 0.2866], ["C", "2i", 0.2454, 0.4397, 0.4705], ["C", "2i", 0.2615, 0.6046, 0.1669], ["C", "2i", 0.3193, 0.0537, 0.1471], ["H", "2i", 0.0163, 0.2725, 0.4642], ["H", "2i", 0.0366, 0.4432, 0.1465], ["H", "2i", 0.0443, 0.1029, 0.2703], ["H", "2i", 0.186, 0.4496, 0.5887], ["H", "2i", 0.2328, 0.9751, 0.4128], ["H", "2i", 0.2085, 0.7327, 0.0602], ["H", "2i", 0.2273, 0.1406, 0.5716], ["H", "2i", 0.2607, 0.439, 0.026], ["H", "2i", 0.3241, 0.9047, 0.1842], ["H", "2i", 0.4088, 0.2567, 0.2981], ["H", "2i", 0.405, 0.4285, 0.4705], ["H", "2i", 0.4215, 0.6006, 0.162], ["H", "2i", 0.4674, 0.0992, 0.1296], ["O", "2i", 0.1843, 0.6068, 0.3263], ["N", "2i", 0.2548, 0.2628, 0.2973], ["Cl", "2i", 0.2168, 0.1645, 0.935], ["Cl", "2i", 0.3048, 0.7478, 0.7115]], "relaxed_in": "r²SCAN+rVV10", "starting_structure": "a measured one from the Crystallography Open Database"}, "ground_state": {"method": "r²SCAN+rVV10", "program": "dft", "energy_above_hull_meV_per_atom": 175, "band_gap_eV": 5.26, "magnetic_order": "none"}, "notes_on_the_results": {"notes": ["With 2% less and more volume (steps of 0.02 in ln V), and the shape and atoms relaxed, the pressure changes by +0.28 and −0.23 GPa, which is a bulk modulus of 12.8 GPa. Each 1% of volume changes a by 0.28%, b by 0.45% and c by 0.40%, and the angles too.", "The r²SCAN+rVV10 gap changes by +11 meV when squeezed and by −10 meV when stretched, so dE/d ln V is −0.53 eV and dE/dP is 41.7 meV per GPa.", "The least direct gap changes by +1 meV when squeezed and by −5 meV when stretched, so its dE/d ln V is −0.15 eV and its dE/dP is 11.6 meV per GPa. The two sides differ, so that slope is rough.", "A slope of under 1 eV in the volume is within the method's error, so even its sign is unsure."]}, "run_times": {"this_property": ["r²SCAN+rVV10 relaxation in a fixed cell, 11 runs (46 atoms, 120 k-points): from 15 s (3 steps) to 83 s (7 steps) on 16 vCPUs, summing to 6.9 min.", "r²SCAN+rVV10 single point with band energies, 3 runs (46 atoms, 24 k-points, bands at 79 k-points): 12 to 14 s each on 16 vCPUs, summing to 38 s.", "Together these used 2.0 vCPU-hours."]}}